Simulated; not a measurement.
{"series": "A free film of a compound in the phase monoclinic (P2₁/c) with (100) faces, 6 layers of cations thick, at its crystal's own lattice, with 4 × (H2O taken up) on each face of the cell", "what_changes": "the compound", "about": "These values are gathered from the members' own records, and the series may have further members that aren't given here. A pair of members is compared in the methods that have both. The methods disagree on it if two put it in opposite orders, each by more than any stated margin, and it's otherwise too close to tell if one is within that margin. Signs are counted likewise. A percentage is null where the mean size is within the margin. Agreement between methods doesn't show that they're right.", "quantities": [{"quantity": "the mean surface energy of its two faces, against free H2O at 0 K, in J/m²", "methods_and_checks": ["Single points, in VASP unless another code is named, on r²SCAN+rVV10 structures that the learned potential PET-MAD searched, at 0 K with static nuclei. One-shot HSE06 is HSE06's energy and levels on r²SCAN+rVV10's orbitals, without self-consistency. r²SCAN+rVV10's adsorption energies of water, with no vibrations, against 10 heats measured on oxides' powders: 39% off on average (our mark is 25%), and 10 are too large in size; the changes between them are 59% off (mark 50%), and 26 of 33 go the right way. This missed our marks. r²SCAN+rVV10's adsorption energies of water and ammonia, with no vibrations, against 6 from thermal desorption off single faces of TiO2 and MgO: 24% off on average (our mark is 25%), and 5 are too large in size; the changes between them are 40% off (mark 50%), and 6 of 6 go the right way. This met our marks. r²SCAN+rVV10's surface energies with water, against 7 measured on powders: 62% off on average (our mark is 25%), and 0 are too large in size; the changes between them are 92% off (mark 50%), and 13 of 17 go the right way. This missed our marks. A search with twice the effort, from another seed, found a lower form, by over 0.02 J/m², in 3 of 34 films with an ending or moved ions that keep their phase. The largest gain was 0.09 J/m², or 8% of their mean surface energy. The records give the forms so found, but a film with no such start may have missed as much."], "members": [{"member": "HfO2", "note": "It lies on another cut of the crystal than the one that breaks the fewest bonds, on which it ended higher or left its phase. Like films may lie on either cut, and a difference between them can be mainly due to that. The bare film that its change counts from lies on another cut of the crystal, so that change includes rearranging the film from one cut to the other. Some of its molecules are on no cation, and its levels depend on how those are turned, so they aren't compared.", "r²SCAN+rVV10": -1.045, "r²SCAN": -0.958, "PBEsol": -1.046, "LDA": -1.721, "one-shot HSE06": -0.689, "HSE06": -0.704}, {"member": "ZrO2", "note": "It lies on another cut of the crystal than the one that breaks the fewest bonds, on which it ended higher or left its phase. Like films may lie on either cut, and a difference between them can be mainly due to that. The bare film that its change counts from lies on another cut of the crystal, so that change includes rearranging the film from one cut to the other. Some of its molecules are on no cation, and its levels depend on how those are turned, so they aren't compared.", "r²SCAN+rVV10": -1.03, "r²SCAN": -0.941, "PBEsol": -1.019, "LDA": -1.674, "one-shot HSE06": -0.681, "HSE06": -0.694}, {"member": "Hf0.5Zr0.5O2", "note": "It lies on another cut of the crystal than the one that breaks the fewest bonds, on which it ended higher or left its phase. Like films may lie on either cut, and a difference between them can be mainly due to that. The bare film that its change counts from lies on another cut of the crystal, so that change includes rearranging the film from one cut to the other. Some of its molecules are on no cation, and its levels depend on how those are turned, so they aren't compared.", "r²SCAN+rVV10": -1.038, "r²SCAN": -0.951, "PBEsol": -1.033, "LDA": -1.697, "one-shot HSE06": -0.686, "HSE06": -0.7}], "agreement": {"margin": 0.02, "all methods": {"on_each_member's_sign": {"agree": 3, "disagree": 0}, "on_each_pair's_order": {"agree": 0, "disagree": 0, "too_close_to_tell": 3}}, "r²SCAN against r²SCAN+rVV10": {"on_each_member's_sign": {"agree": 3, "disagree": 0}, "on_each_pair's_order": {"agree": 0, "disagree": 0, "too_close_to_tell": 3}, "mean_difference": 0.0877, "mean_absolute_difference_as_percent_of_the_mean_size": 8.4, "mean_absolute_difference_in_changes_between_members_as_percent_of_their_mean_size": null}, "PBEsol against r²SCAN+rVV10": {"on_each_member's_sign": {"agree": 3, "disagree": 0}, "on_each_pair's_order": {"agree": 0, "disagree": 0, "too_close_to_tell": 3}, "mean_difference": 0.005, "mean_absolute_difference_as_percent_of_the_mean_size": 0.5, "mean_absolute_difference_in_changes_between_members_as_percent_of_their_mean_size": null}, "LDA against r²SCAN+rVV10": {"on_each_member's_sign": {"agree": 3, "disagree": 0}, "on_each_pair's_order": {"agree": 0, "disagree": 0, "too_close_to_tell": 3}, "mean_difference": -0.66, "mean_absolute_difference_as_percent_of_the_mean_size": 63.6, "mean_absolute_difference_in_changes_between_members_as_percent_of_their_mean_size": null}, "one-shot HSE06 against r²SCAN+rVV10": {"on_each_member's_sign": {"agree": 3, "disagree": 0}, "on_each_pair's_order": {"agree": 0, "disagree": 0, "too_close_to_tell": 3}, "mean_difference": 0.352, "mean_absolute_difference_as_percent_of_the_mean_size": 34.0, "mean_absolute_difference_in_changes_between_members_as_percent_of_their_mean_size": null}, "HSE06 against r²SCAN+rVV10": {"on_each_member's_sign": {"agree": 3, "disagree": 0}, "on_each_pair's_order": {"agree": 0, "disagree": 0, "too_close_to_tell": 3}, "mean_difference": 0.338, "mean_absolute_difference_as_percent_of_the_mean_size": 32.6, "mean_absolute_difference_in_changes_between_members_as_percent_of_their_mean_size": null}}}, {"quantity": "the film's energy over the compound's usual crystal, against free H2O at 0 K, in meV per cation", "methods_and_checks": ["Single points, in VASP unless another code is named, on r²SCAN+rVV10 structures that the learned potential PET-MAD searched, at 0 K with static nuclei. One-shot HSE06 is HSE06's energy and levels on r²SCAN+rVV10's orbitals, without self-consistency. r²SCAN+rVV10's adsorption energies of water, with no vibrations, against 10 heats measured on oxides' powders: 39% off on average (our mark is 25%), and 10 are too large in size; the changes between them are 59% off (mark 50%), and 26 of 33 go the right way. This missed our marks. r²SCAN+rVV10's adsorption energies of water and ammonia, with no vibrations, against 6 from thermal desorption off single faces of TiO2 and MgO: 24% off on average (our mark is 25%), and 5 are too large in size; the changes between them are 40% off (mark 50%), and 6 of 6 go the right way. This met our marks. r²SCAN+rVV10's surface energies with water, against 7 measured on powders: 62% off on average (our mark is 25%), and 0 are too large in size; the changes between them are 92% off (mark 50%), and 13 of 17 go the right way. This missed our marks. A search with twice the effort, from another seed, found a lower form, by over 0.02 J/m², in 3 of 34 films with an ending or moved ions that keep their phase. The largest gain was 0.09 J/m², or 8% of their mean surface energy. The records give the forms so found, but a film with no such start may have missed as much."], "members": [{"member": "HfO2", "note": "It lies on another cut of the crystal than the one that breaks the fewest bonds, on which it ended higher or left its phase. Like films may lie on either cut, and a difference between them can be mainly due to that. The bare film that its change counts from lies on another cut of the crystal, so that change includes rearranging the film from one cut to the other. Some of its molecules are on no cation, and its levels depend on how those are turned, so they aren't compared.", "r²SCAN+rVV10": -295.6, "r²SCAN": -271.2, "PBEsol": -295.9, "LDA": -486.9, "one-shot HSE06": -195.0, "HSE06": -199.2}, {"member": "ZrO2", "note": "It lies on another cut of the crystal than the one that breaks the fewest bonds, on which it ended higher or left its phase. Like films may lie on either cut, and a difference between them can be mainly due to that. The bare film that its change counts from lies on another cut of the crystal, so that change includes rearranging the film from one cut to the other. Some of its molecules are on no cation, and its levels depend on how those are turned, so they aren't compared.", "r²SCAN+rVV10": -296.6, "r²SCAN": -271.1, "PBEsol": -293.7, "LDA": -482.3, "one-shot HSE06": -196.1, "HSE06": -200.0}, {"member": "Hf0.5Zr0.5O2", "note": "It lies on another cut of the crystal than the one that breaks the fewest bonds, on which it ended higher or left its phase. Like films may lie on either cut, and a difference between them can be mainly due to that. The bare film that its change counts from lies on another cut of the crystal, so that change includes rearranging the film from one cut to the other. Some of its molecules are on no cation, and its levels depend on how those are turned, so they aren't compared.", "r²SCAN+rVV10": -296.3, "r²SCAN": -271.4, "PBEsol": -294.8, "LDA": -484.3, "one-shot HSE06": -195.8, "HSE06": -199.9}], "agreement": {"margin": 3.0, "all methods": {"on_each_member's_sign": {"agree": 3, "disagree": 0}, "on_each_pair's_order": {"agree": 0, "disagree": 0, "too_close_to_tell": 3}}, "r²SCAN against r²SCAN+rVV10": {"on_each_member's_sign": {"agree": 3, "disagree": 0}, "on_each_pair's_order": {"agree": 0, "disagree": 0, "too_close_to_tell": 3}, "mean_difference": 24.9, "mean_absolute_difference_as_percent_of_the_mean_size": 8.4, "mean_absolute_difference_in_changes_between_members_as_percent_of_their_mean_size": null}, "PBEsol against r²SCAN+rVV10": {"on_each_member's_sign": {"agree": 3, "disagree": 0}, "on_each_pair's_order": {"agree": 0, "disagree": 0, "too_close_to_tell": 3}, "mean_difference": 1.37, "mean_absolute_difference_as_percent_of_the_mean_size": 0.5, "mean_absolute_difference_in_changes_between_members_as_percent_of_their_mean_size": null}, "LDA against r²SCAN+rVV10": {"on_each_member's_sign": {"agree": 3, "disagree": 0}, "on_each_pair's_order": {"agree": 0, "disagree": 0, "too_close_to_tell": 3}, "mean_difference": -188.0, "mean_absolute_difference_as_percent_of_the_mean_size": 63.6, "mean_absolute_difference_in_changes_between_members_as_percent_of_their_mean_size": null}, "one-shot HSE06 against r²SCAN+rVV10": {"on_each_member's_sign": {"agree": 3, "disagree": 0}, "on_each_pair's_order": {"agree": 0, "disagree": 0, "too_close_to_tell": 3}, "mean_difference": 101.0, "mean_absolute_difference_as_percent_of_the_mean_size": 33.9, "mean_absolute_difference_in_changes_between_members_as_percent_of_their_mean_size": null}, "HSE06 against r²SCAN+rVV10": {"on_each_member's_sign": {"agree": 3, "disagree": 0}, "on_each_pair's_order": {"agree": 0, "disagree": 0, "too_close_to_tell": 3}, "mean_difference": 96.5, "mean_absolute_difference_as_percent_of_the_mean_size": 32.6, "mean_absolute_difference_in_changes_between_members_as_percent_of_their_mean_size": null}}}, {"quantity": "the energy of the change from the bare film, against free H2O at 0 K, in eV for each (H2O taken up)", "methods_and_checks": ["Single points, in VASP unless another code is named, on r²SCAN+rVV10 structures that the learned potential PET-MAD searched, at 0 K with static nuclei. One-shot HSE06 is HSE06's energy and levels on r²SCAN+rVV10's orbitals, without self-consistency. r²SCAN+rVV10's adsorption energies of water, with no vibrations, against 10 heats measured on oxides' powders: 39% off on average (our mark is 25%), and 10 are too large in size; the changes between them are 59% off (mark 50%), and 26 of 33 go the right way. This missed our marks. r²SCAN+rVV10's adsorption energies of water and ammonia, with no vibrations, against 6 from thermal desorption off single faces of TiO2 and MgO: 24% off on average (our mark is 25%), and 5 are too large in size; the changes between them are 40% off (mark 50%), and 6 of 6 go the right way. This met our marks. r²SCAN+rVV10's surface energies with water, against 7 measured on powders: 62% off on average (our mark is 25%), and 0 are too large in size; the changes between them are 92% off (mark 50%), and 13 of 17 go the right way. This missed our marks. A search with twice the effort, from another seed, found a lower form, by over 0.02 J/m², in 3 of 34 films with an ending or moved ions that keep their phase. The largest gain was 0.09 J/m², or 8% of their mean surface energy. The records give the forms so found, but a film with no such start may have missed as much."], "members": [{"member": "HfO2", "note": "It lies on another cut of the crystal than the one that breaks the fewest bonds, on which it ended higher or left its phase. Like films may lie on either cut, and a difference between them can be mainly due to that. The bare film that its change counts from lies on another cut of the crystal, so that change includes rearranging the film from one cut to the other. Some of its molecules are on no cation, and its levels depend on how those are turned, so they aren't compared.", "r²SCAN+rVV10": -1.378, "r²SCAN": -1.241, "PBEsol": -1.214, "LDA": -1.594, "one-shot HSE06": -1.068, "HSE06": -1.072}, {"member": "ZrO2", "note": "It lies on another cut of the crystal than the one that breaks the fewest bonds, on which it ended higher or left its phase. Like films may lie on either cut, and a difference between them can be mainly due to that. The bare film that its change counts from lies on another cut of the crystal, so that change includes rearranging the film from one cut to the other. Some of its molecules are on no cation, and its levels depend on how those are turned, so they aren't compared.", "r²SCAN+rVV10": -1.288, "r²SCAN": -1.155, "PBEsol": -1.131, "LDA": -1.509, "one-shot HSE06": -0.997, "HSE06": -1.002}, {"member": "Hf0.5Zr0.5O2", "note": "It lies on another cut of the crystal than the one that breaks the fewest bonds, on which it ended higher or left its phase. Like films may lie on either cut, and a difference between them can be mainly due to that. The bare film that its change counts from lies on another cut of the crystal, so that change includes rearranging the film from one cut to the other. Some of its molecules are on no cation, and its levels depend on how those are turned, so they aren't compared.", "r²SCAN+rVV10": -1.328, "r²SCAN": -1.193, "PBEsol": -1.169, "LDA": -1.547, "one-shot HSE06": -1.029, "HSE06": -1.034}], "agreement": {"margin": 0.03, "all methods": {"on_each_member's_sign": {"agree": 3, "disagree": 0}, "on_each_pair's_order": {"agree": 3, "disagree": 0}}, "r²SCAN against r²SCAN+rVV10": {"on_each_member's_sign": {"agree": 3, "disagree": 0}, "on_each_pair's_order": {"agree": 3, "disagree": 0}, "mean_difference": 0.135, "mean_absolute_difference_as_percent_of_the_mean_size": 10.1, "mean_absolute_difference_in_changes_between_members_as_percent_of_their_mean_size": 4.4}, "PBEsol against r²SCAN+rVV10": {"on_each_member's_sign": {"agree": 3, "disagree": 0}, "on_each_pair's_order": {"agree": 3, "disagree": 0}, "mean_difference": 0.16, "mean_absolute_difference_as_percent_of_the_mean_size": 12.0, "mean_absolute_difference_in_changes_between_members_as_percent_of_their_mean_size": 7.8}, "LDA against r²SCAN+rVV10": {"on_each_member's_sign": {"agree": 3, "disagree": 0}, "on_each_pair's_order": {"agree": 3, "disagree": 0}, "mean_difference": -0.219, "mean_absolute_difference_as_percent_of_the_mean_size": 16.4, "mean_absolute_difference_in_changes_between_members_as_percent_of_their_mean_size": 5.6}, "one-shot HSE06 against r²SCAN+rVV10": {"on_each_member's_sign": {"agree": 3, "disagree": 0}, "on_each_pair's_order": {"agree": 3, "disagree": 0}, "mean_difference": 0.3, "mean_absolute_difference_as_percent_of_the_mean_size": 22.5, "mean_absolute_difference_in_changes_between_members_as_percent_of_their_mean_size": 21.1}, "HSE06 against r²SCAN+rVV10": {"on_each_member's_sign": {"agree": 3, "disagree": 0}, "on_each_pair's_order": {"agree": 3, "disagree": 0}, "mean_difference": 0.295, "mean_absolute_difference_as_percent_of_the_mean_size": 22.2, "mean_absolute_difference_in_changes_between_members_as_percent_of_their_mean_size": 22.2}}}, {"quantity": "the mean surface stress, in N/m", "methods_and_checks": ["Single points, in VASP unless another code is named, on r²SCAN+rVV10 structures that the learned potential PET-MAD searched, at 0 K with static nuclei. One-shot HSE06 is HSE06's energy and levels on r²SCAN+rVV10's orbitals, without self-consistency. It hasn't been checked against measurements. A search with twice the effort, from another seed, found a lower form, by over 0.02 J/m², in 3 of 34 films with an ending or moved ions that keep their phase. The largest gain was 0.09 J/m², or 8% of their mean surface energy. The records give the forms so found, but a film with no such start may have missed as much."], "members": [{"member": "HfO2", "note": "It lies on another cut of the crystal than the one that breaks the fewest bonds, on which it ended higher or left its phase. Like films may lie on either cut, and a difference between them can be mainly due to that. The bare film that its change counts from lies on another cut of the crystal, so that change includes rearranging the film from one cut to the other. Some of its molecules are on no cation, and its levels depend on how those are turned, so they aren't compared.", "r²SCAN+rVV10": -1.28}, {"member": "ZrO2", "note": "It lies on another cut of the crystal than the one that breaks the fewest bonds, on which it ended higher or left its phase. Like films may lie on either cut, and a difference between them can be mainly due to that. The bare film that its change counts from lies on another cut of the crystal, so that change includes rearranging the film from one cut to the other. Some of its molecules are on no cation, and its levels depend on how those are turned, so they aren't compared.", "r²SCAN+rVV10": -1.01}, {"member": "Hf0.5Zr0.5O2", "note": "It lies on another cut of the crystal than the one that breaks the fewest bonds, on which it ended higher or left its phase. Like films may lie on either cut, and a difference between them can be mainly due to that. The bare film that its change counts from lies on another cut of the crystal, so that change includes rearranging the film from one cut to the other. Some of its molecules are on no cation, and its levels depend on how those are turned, so they aren't compared.", "r²SCAN+rVV10": -1.15}]}]}